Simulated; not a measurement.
{"material": "amorphous Si₅₀Te₅₀ oxide", "nominal_atomic_percent": {"O": 66.67, "Si": 16.67, "Te": 16.67}, "how_its_cells_were_made": "The learned potential PET-MAD-S 1.6 cooled 6 melts of about 102 atoms (starting temperature 3400 to 4100 K) at 74 to 89 K/ps, with its pressure corrected to DFT's, to 45% of their starting temperature, and then to 300 K in a few ps. VASP, in r²SCAN+rVV10 without spin, then relaxed each glass's atoms and volume at 0 K. Springs kept the hot anions from pairing. So fast a quench leaves more disorder than a real glass has, and the composition may really crystallise or unmix.", "cell": "Number 6 of 6. One cell's values scatter about the glass's.", "atoms_in_the_cell": {"O": 68, "Si": 17, "Te": 17}, "structure": {"method": "A learned potential's quench, last relaxed in r²SCAN+rVV10 by our DFT code.", "cubic_cell_side_angstrom": 11.337, "positions_angstrom": {"O": [[1.8, 5.65, 1.56], [2.68, 4.96, 10.62], [6.76, 4.62, 2.12], [0.31, 7.02, 3.08], [3.41, 7.51, 8.89], [11.0, 2.86, 0.28], [7.43, 7.04, 4.33], [3.0, 11.31, 6.62], [6.73, 11.03, 2.72], [3.16, 11.22, 3.74], [5.11, 1.78, 2.18], [10.51, 8.4, 6.9], [10.17, 5.71, 7.79], [1.95, 6.64, 5.99], [8.27, 9.73, 4.33], [3.45, 4.45, 5.91], [5.34, 5.06, 10.68], [7.23, 1.11, 0.35], [9.78, 10.36, 8.9], [3.47, 0.73, 9.68], [7.2, 10.44, 9.72], [9.18, 10.57, 0.29], [7.53, 5.54, 9.13], [7.62, 8.86, 7.42], [0.19, 3.76, 9.0], [2.0, 9.09, 1.82], [10.71, 9.49, 2.23], [11.02, 1.1, 7.14], [8.89, 3.0, 1.89], [4.15, 4.34, 2.27], [11.07, 1.82, 2.68], [9.67, 7.98, 0.36], [0.9, 0.22, 9.2], [4.82, 9.37, 2.21], [8.41, 1.44, 4.35], [1.6, 4.86, 4.08], [1.31, 1.55, 4.77], [8.5, 4.48, 4.22], [7.49, 6.44, 0.23], [0.87, 4.35, 6.59], [4.19, 8.8, 11.1], [5.54, 4.84, 4.36], [2.88, 8.02, 4.01], [4.75, 6.77, 5.93], [8.57, 3.6, 7.45], [10.47, 11.27, 4.67], [2.52, 2.4, 2.5], [9.04, 6.37, 2.4], [5.02, 1.55, 7.48], [7.85, 0.82, 7.92], [3.96, 2.89, 0.16], [4.79, 9.55, 5.35], [1.26, 6.15, 8.53], [0.28, 9.8, 11.08], [1.2, 8.91, 8.69], [5.3, 6.8, 2.5], [3.95, 3.48, 8.95], [7.6, 8.52, 1.88], [5.92, 4.42, 6.9], [6.83, 2.99, 9.06], [5.93, 7.43, 9.71], [10.98, 4.47, 2.46], [1.76, 0.73, 0.64], [9.17, 3.85, 10.14], [9.84, 6.49, 5.07], [1.63, 7.32, 10.8], [11.32, 5.33, 11.01], [4.95, 9.58, 8.63]], "Si": [[10.33, 9.46, 0.61], [1.98, 5.07, 5.63], [3.91, 2.83, 1.76], [8.45, 7.29, 1.19], [0.28, 5.01, 7.95], [4.95, 5.11, 5.86], [4.04, 4.11, 10.41], [4.63, 8.34, 9.59], [10.75, 3.92, 10.42], [8.71, 6.11, 3.96], [5.4, 5.23, 2.79], [1.81, 7.51, 9.18], [8.1, 4.05, 8.95], [1.51, 5.79, 11.31], [0.83, 5.49, 2.83], [10.52, 3.05, 1.82], [6.55, 6.08, 10.3]], "Te": [[7.53, 3.2, 3.2], [5.82, 0.24, 1.15], [1.95, 10.79, 10.65], [6.61, 10.32, 7.8], [0.04, 10.39, 7.86], [9.2, 7.14, 6.84], [8.66, 0.29, 10.03], [8.95, 11.24, 3.36], [0.92, 8.8, 3.33], [3.78, 8.03, 1.55], [3.27, 1.8, 8.18], [4.27, 0.05, 5.28], [1.54, 0.82, 2.9], [6.69, 8.73, 3.54], [3.32, 8.04, 5.87], [10.83, 1.71, 5.41], [6.88, 2.49, 7.17]]}}, "density": {"method": "The volume that VASP's r²SCAN+rVV10 gave after the learned potential's quench.", "known_error": "It was 4% from the measured density (root mean square) in 45 oxide glasses and dense films.", "g_per_cm3": 4.26}, "thermal_conductivity": {"method": "Calculated by the harmonic theory of Allen and Feldman, in r²SCAN+rVV10 without spin, by our plane-wave PAW DFT code. That relaxed the cell's atoms again at its volume, to 0.003 eV/Å, and found its force constants by perturbation theory, at 500 eV and Γ. They were interpolated to 4×4×4 wavevectors, with the long-ranged forces of the Born charges. A mode's diffusivity sums its couplings to the others by the heat flux, and we gave that sum's delta function a Gaussian's standard deviation of 1.2 meV, which is four spacings of the lower half of the modes. The modes have Bose–Einstein statistics, and the structure is frozen at every temperature. Anharmonicity, the long free paths of sound waves, any electrons' heat and a film's interfaces are left out.", "known_error": "It usually reads low, and it failed its check on films. For about 55 bulk oxide glasses at room temperature, it gave a median 0.8 of the measured value, and 0.65 to 1.1 for eight in ten. About a quarter of those were measured as diffusivities, which we multiplied by our own heat capacities. For 19 oxide and nitride films the median was 0.8 too, but that range was 0.5 to 1.6, and it predicted the changes between one laboratory's films no better than assuming none. In–Zn and In–Ga–Zn oxides read 0.45 to 0.75, and no oxide of Hf or Zr could be checked. Other temperatures are nearly unchecked, and the cold values can be much lower still, as Si₃N₄'s was at 100 K.", "at_300_k_w_per_m_k": 0.632, "along_x_y_and_z_at_300_k_w_per_m_k": [0.719, 0.563, 0.615], "by_temperature_w_per_m_k": {"100 K": 0.349, "150 K": 0.463, "200 K": 0.539, "250 K": 0.593, "300 K": 0.632, "400 K": 0.685, "500 K": 0.717, "600 K": 0.737}}, "dielectric_response": {"method": "Perturbation theory in r²SCAN+rVV10 by our DFT code, on a shifted 2×2×2 mesh, with the ions' part from the harmonic modes at Γ. One soft mode can dominate that part in a cell.", "known_error": "These weren't themselves checked against measurements. In 356 oxide cells both constants were a median 2% above those of a method in VASP, whose static constant erred by about 25% against measured oxides. That one was 1.6 to 1.8 times too high for five of nine films with much La or Zr, and only 0.4 to 0.6 of the four highest measured constants, those of Nb₂O₅, SrTa₂O₆, LaLuO₃ and a bismuth borate.", "electronic_dielectric_constant": 3.5, "static_dielectric_constant": 15.0, "mean_born_charges_e": {"O": -1.95, "Si": 3.61, "Te": 4.2}}, "run_times": ["r²SCAN+rVV10 relaxation, perturbation theory with a field and Allen–Feldman sums in our DFT code (102 atoms): 653 s on 16 vCPUs (AMD EPYC)."]}